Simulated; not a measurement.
{"formula": "ZrCrAl", "space_group": "Imma", "property": "magnetic ground state among collinear orders", "method": {"name": "r²SCAN", "program": "dft", "known_error": "On metals of V to Ni other than oxides and halides in our tests, it told rightly whether a magnet has a net moment or is an antiferromagnet in 82 of 96, made strong magnets' net moments 14% too large on average, and gave moments to 13 of 22 that have no magnetic order. Its competing phases and elements may have used any of our builds. Put on one zero, their energies agreed within 0.13 meV per atom in nine of ten, but about one magnetic run in fifty ended in another state."}, "notes": ["The moments are spins alone, and a site's is that within a sphere whose radius is about 0.4 of its atom's shortest bond.", "The polarisation is averaged over about 0.1 eV.", "Moments that are too large can reverse the polarisation's sign, as they do in iron.", "r²SCAN puts the magnetic metals Cr, Fe and Co too low in energy beside many of their compounds, so one that has been made can seem unstable, most of all where that element is among its competing phases.", "In our tests r²SCAN made most magnetic metals' net moments too large, a few by over half. A weak moment can be several times too large, and even a large one may not be real.", "r²SCAN's large moments on Cr made several metals' volumes over 5% too large in our tests."], "caution": "Some of these results are doubtful; see the notes after them.", "structure": {"cell": {"a": 5.238, "b": 5.416, "c": 7.467}, "sites": [["Zr", "4e", 0, 0.25, 0.6245], ["Cr", "4c", 0.25, 0.25, 0.25], ["Al", "4a", 0, 0, 0]], "relaxed_in": "r²SCAN", "starting_structure": "a guess, made by putting other elements into a known structure and scaling its cell"}, "values": {"magnetic_order": "ferrimagnetic", "kind_of_order_is_decided_in_this_method": true, "net_moment_μB_per_formula_unit": 1.0, "magnetisation_T": 0.22, "site_moments_μB": {"Zr": 0.51, "Cr": [3.19, -2.91]}, "spin_polarisation_at_fermi_level_percent": 23, "list_of_orders": [{"order": "the ground state's order (spins opposed in all of the Cr–Cr pairs at 2.62 Å and none at 4.61 Å)", "energy_meV_per_magnetic_atom": -286}, {"order": "spins opposed in all of the Cr–Cr pairs at 2.62 Å and all at 4.61 Å", "energy_meV_per_magnetic_atom": -201}, {"order": "spins opposed in half of the Cr–Cr pairs at 2.62 Å and half at 4.61 Å", "energy_meV_per_magnetic_atom": -60}, {"order": "parallel spins on Cr with Zr opposed", "energy_meV_per_magnetic_atom": 0}]}, "ground_state": {"method": "r²SCAN", "program": "dft", "energy_above_hull_meV_per_atom": 60}, "notes_on_the_results": {"notes": ["By their coarse meshes of k-points, the list's energies can be several meV off.", "Spins are opposed in all of the Cr–Cr pairs at 2.62 Å.", "This is the lowest state found from 19 collinear starts. The list's distances and energies, per Cr, are from rougher runs with fewer k-points, on one structure close to the final one. With the two compared states relaxed and with the full k-points, this state lies 240 meV per Cr below the state whose large Cr spins are parallel. The list leaves out further states, from +86 up.", "In its magnetic order, a distortion shifts atoms by up to 0.05 Å, which is averaged out in the structure that is given."]}}